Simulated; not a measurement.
{"formula": "Sr2HfO4", "space_group": "I4_1/acd", "property": "infrared spectrum", "method": {"name": "r²SCAN, from the harmonic vibrations at Γ and the Born charges", "program": "dft", "known_error": "In our tests of r²SCAN on 200 measured infrared and Raman lines of 41 crystals, half of the frequencies were within 1.6% and nine in ten within 7%, soft ones worst, but no intensity was compared with a measurement."}, "notes": ["By symmetry, the optical modes are 3A1g + 5B1g + 4B2g + 13Eg, seen in Raman spectra alone; 4A2u + 12Eu, seen in infrared spectra alone; and 4A1u + 4A2g + 4B1u + 3B2u, seen in neither.", "Only a few kinds of bond are examined in naming a mode's motion, so it may also stretch others.", "The lines are at their harmonic, transverse frequencies, and a negative one is imaginary. Stability away from Γ wasn't calculated. Intensities are areas, averaged over directions and for a mole of the formula as it's written. A relative one has the largest as 100, and is null where symmetry forbids the line. Brackets give the direction of the field that is absorbed. Only the main shares of the kinetic energy are given.", "The values leave out spin–orbit coupling.", "The remaining notes are on the crystal's structure and ground state.", "The gap in r²SCAN is typically 20 to 30% too narrow, by our tests."], "caution": "Some of these results are doubtful; see the notes after them.", "structure": {"origin_choice": 2, "cell": {"a": 5.707, "c": 26.05}, "sites": [["Sr", "16d", 0, 0.25, 0.0498], ["Hf", "8a", 0, 0.25, 0.375], ["O", "16d", 0, 0.25, 0.2941], ["O", "16f", 0.2019, 0.4519, 0.125]], "relaxed_in": "r²SCAN", "starting_structure": "a calculated one from the Alexandria database"}, "values": {"infrared_active_lines": 16, "strongest_line_cm-1": null, "as_calculated_for_the_unstable_structure": {"strongest_line_cm-1": 308, "its_intensity_km_per_mol": 1573, "total_intensity_km_per_mol": 6398, "highest_polar_longitudinal_frequency_cm-1": 701, "lines": [{"frequency_cm-1": -51, "symmetry": "Eu (⊥ c)", "relative_intensity": 0, "raman_active": false, "kinetic_energy": "O 56%, Sr 44%"}, {"frequency_cm-1": -49, "symmetry": "Eg", "relative_intensity": null, "raman_active": true, "kinetic_energy": "O 56%, Sr 44%"}, {"frequency_cm-1": 47, "symmetry": "Eu (⊥ c)", "relative_intensity": 13, "raman_active": false, "kinetic_energy": "Sr 84%"}, {"frequency_cm-1": 54, "symmetry": "Eg", "relative_intensity": null, "raman_active": true, "kinetic_energy": "Sr 79%"}, {"frequency_cm-1": 57, "symmetry": "Eg", "relative_intensity": null, "raman_active": true, "kinetic_energy": "Sr 46%, Hf 46%"}, {"frequency_cm-1": 66, "symmetry": "Eu (⊥ c)", "relative_intensity": 7, "raman_active": false, "kinetic_energy": "Sr 90%"}, {"frequency_cm-1": 78, "symmetry": "Eg", "relative_intensity": null, "raman_active": true, "kinetic_energy": "Sr 93%"}, {"frequency_cm-1": 93, "symmetry": "Eu (⊥ c)", "relative_intensity": 45, "raman_active": false, "kinetic_energy": "Sr 52%, O 38%"}, {"frequency_cm-1": 101, "symmetry": "Eg", "relative_intensity": null, "raman_active": true, "kinetic_energy": "Sr 46%, O 32%, Hf 21%"}, {"frequency_cm-1": 122, "symmetry": "B1g", "relative_intensity": null, "raman_active": true, "kinetic_energy": "Hf 82%"}, {"frequency_cm-1": 137, "symmetry": "B2g", "relative_intensity": null, "raman_active": true, "kinetic_energy": "Hf 65%, Sr 33%"}, {"frequency_cm-1": 137, "symmetry": "A1u", "relative_intensity": null, "raman_active": false, "kinetic_energy": "Hf 65%, Sr 33%"}, {"frequency_cm-1": 141, "symmetry": "A2g", "relative_intensity": null, "raman_active": false, "kinetic_energy": "Sr 92%"}, {"frequency_cm-1": 141, "symmetry": "B1u", "relative_intensity": null, "raman_active": false, "kinetic_energy": "Sr 92%"}, {"frequency_cm-1": 146, "symmetry": "Eu (⊥ c)", "relative_intensity": 0, "raman_active": false, "kinetic_energy": "O 53%, Sr 26%, Hf 21%"}, {"frequency_cm-1": 148, "symmetry": "Eg", "relative_intensity": null, "raman_active": true, "kinetic_energy": "O 50%, Sr 25%, Hf 25%"}, {"frequency_cm-1": 161, "symmetry": "B2u", "relative_intensity": null, "raman_active": false, "kinetic_energy": "Sr 80%, O 20%"}, {"frequency_cm-1": 172, "symmetry": "Eu (⊥ c)", "relative_intensity": 40, "raman_active": false, "kinetic_energy": "O 49%, Hf 39%"}, {"frequency_cm-1": 177, "symmetry": "B1g", "relative_intensity": null, "raman_active": true, "kinetic_energy": "Sr 92%"}, {"frequency_cm-1": 180, "symmetry": "A2u (∥ c)", "relative_intensity": 4, "raman_active": false, "kinetic_energy": "Sr 56%, Hf 40%"}, {"frequency_cm-1": 184, "symmetry": "A1g", "relative_intensity": null, "raman_active": true, "kinetic_energy": "Sr 55%, O 45%"}, {"frequency_cm-1": 185, "symmetry": "B2g", "relative_intensity": null, "raman_active": true, "kinetic_energy": "Sr 67%, Hf 33%"}, {"frequency_cm-1": 185, "symmetry": "A1u", "relative_intensity": null, "raman_active": false, "kinetic_energy": "Sr 67%, Hf 33%"}, {"frequency_cm-1": 189, "symmetry": "Eu (⊥ c)", "relative_intensity": 5, "raman_active": false, "kinetic_energy": "O 55%, Sr 27%, Hf 19%"}, {"frequency_cm-1": 192, "symmetry": "Eg", "relative_intensity": null, "raman_active": true, "kinetic_energy": "O 46%, Sr 28%, Hf 26%"}, {"frequency_cm-1": 202, "symmetry": "Eu (⊥ c)", "relative_intensity": 1, "raman_active": false, "kinetic_energy": "O 91%"}, {"frequency_cm-1": 205, "symmetry": "Eg", "relative_intensity": null, "raman_active": true, "kinetic_energy": "O 69%, Hf 17%"}, {"frequency_cm-1": 232, "symmetry": "B2u", "relative_intensity": null, "raman_active": false, "kinetic_energy": "O 84%, Sr 16%"}, {"frequency_cm-1": 233, "symmetry": "A1g", "relative_intensity": null, "raman_active": true, "kinetic_energy": "O 56%, Sr 44%"}, {"frequency_cm-1": 233, "symmetry": "Eg", "relative_intensity": null, "raman_active": true, "kinetic_energy": "O 94%"}, {"frequency_cm-1": 271, "symmetry": "Eu (⊥ c)", "relative_intensity": 64, "raman_active": false, "kinetic_energy": "O 77%, Hf 20%"}, {"frequency_cm-1": 272, "symmetry": "Eg", "relative_intensity": null, "raman_active": true, "kinetic_energy": "O 77%, Hf 20%"}, {"frequency_cm-1": 285, "symmetry": "A2g", "relative_intensity": null, "raman_active": false, "kinetic_energy": "O 92%"}, {"frequency_cm-1": 286, "symmetry": "B1u", "relative_intensity": null, "raman_active": false, "kinetic_energy": "O 92%"}, {"frequency_cm-1": 299, "symmetry": "Eu (⊥ c)", "relative_intensity": 0, "raman_active": false, "kinetic_energy": "O 50%, Hf 36%"}, {"frequency_cm-1": 299, "symmetry": "Eg", "relative_intensity": null, "raman_active": true, "kinetic_energy": "O 50%, Hf 35%"}, {"frequency_cm-1": 308, "symmetry": "A2u (∥ c)", "relative_intensity": 100, "raman_active": false, "kinetic_energy": "O 81%, Hf 17%"}, {"frequency_cm-1": 376, "symmetry": "Eg", "relative_intensity": null, "raman_active": true, "kinetic_energy": "O 98%"}, {"frequency_cm-1": 376, "symmetry": "Eu (⊥ c)", "relative_intensity": 0, "raman_active": false, "kinetic_energy": "O 98%"}, {"frequency_cm-1": 422, "symmetry": "B1g", "relative_intensity": null, "raman_active": true, "kinetic_energy": "O 94%"}, {"frequency_cm-1": 423, "symmetry": "B2g", "relative_intensity": null, "raman_active": true, "kinetic_energy": "O 99%"}, {"frequency_cm-1": 423, "symmetry": "A1u", "relative_intensity": null, "raman_active": false, "kinetic_energy": "O 99%"}, {"frequency_cm-1": 471, "symmetry": "A1u", "relative_intensity": null, "raman_active": false, "kinetic_energy": "O 98%", "motion": "stretches Hf–O"}, {"frequency_cm-1": 471, "symmetry": "B2g", "relative_intensity": null, "raman_active": true, "kinetic_energy": "O 98%", "motion": "stretches Hf–O"}, {"frequency_cm-1": 478, "symmetry": "A2u (∥ c)", "relative_intensity": 30, "raman_active": false, "kinetic_energy": "O 99%", "motion": "stretches Hf–O"}, {"frequency_cm-1": 510, "symmetry": "A2g", "relative_intensity": null, "raman_active": false, "kinetic_energy": "O 100%", "motion": "stretches Hf–O"}, {"frequency_cm-1": 511, "symmetry": "B1u", "relative_intensity": null, "raman_active": false, "kinetic_energy": "O 100%", "motion": "stretches Hf–O"}, {"frequency_cm-1": 565, "symmetry": "B1g", "relative_intensity": null, "raman_active": true, "kinetic_energy": "O 91%", "motion": "stretches Hf–O"}, {"frequency_cm-1": 579, "symmetry": "Eu (⊥ c)", "relative_intensity": 96, "raman_active": false, "kinetic_energy": "O 98%", "motion": "stretches Hf–O"}, {"frequency_cm-1": 579, "symmetry": "Eg", "relative_intensity": null, "raman_active": true, "kinetic_energy": "O 98%", "motion": "stretches Hf–O"}, {"frequency_cm-1": 586, "symmetry": "A1g", "relative_intensity": null, "raman_active": true, "kinetic_energy": "O 100%", "motion": "stretches Hf–O"}, {"frequency_cm-1": 643, "symmetry": "B2u", "relative_intensity": null, "raman_active": false, "kinetic_energy": "O 95%", "motion": "stretches Hf–O"}, {"frequency_cm-1": 650, "symmetry": "A2u (∥ c)", "relative_intensity": 0, "raman_active": false, "kinetic_energy": "O 100%", "motion": "stretches Hf–O"}, {"frequency_cm-1": 650, "symmetry": "B1g", "relative_intensity": null, "raman_active": true, "kinetic_energy": "O 100%", "motion": "stretches Hf–O"}, {"frequency_cm-1": 831, "symmetry": "B1u", "relative_intensity": null, "raman_active": false, "kinetic_energy": "O 100%", "motion": "stretches Hf–O"}, {"frequency_cm-1": 831, "symmetry": "A2g", "relative_intensity": null, "raman_active": false, "kinetic_energy": "O 100%", "motion": "stretches Hf–O"}]}}, "ground_state": {"method": "r²SCAN", "program": "dft", "energy_above_hull_meV_per_atom": 18, "magnetic_order": "none"}, "notes_on_the_results": {"notes": ["The second strongest line, at 579 cm⁻¹, is 96% as strong as the strongest, so a small error could make them change places. No line or strength counts as a value, since the structure is unstable.", "The Born charges, as means over directions and each element's atoms, are 2.46 for Sr, 5.32 for Hf and −2.56 for O. A line's dipole needn't follow from the mean Born charges, since their principal values run from −4.39 to −1.74 for O.", "An imaginary frequency means that in r²SCAN the crystal would distort along that vibration. Moving the atoms along the vibration at 51i cm⁻¹ would lower the space group to Iba2 or Fdd2, or further, depending on how its components are combined.", "The remaining notes are on the crystal's structure and ground state.", "Another structure of this formula, one from the Materials Project in space group P4_2/ncm, lies 6 meV per atom below the crystal."]}, "run_times": {"this_property": ["r²SCAN DFPT Γ-point phonons, permittivity and Born charges with their ground state (28 atoms, 25 k-points, further k-points of its own for the field's response): 99 s on 16 vCPUs (AMD EPYC)."]}}